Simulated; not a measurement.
{"formula": "U3Si", "space_group": "I4/mcm", "property": "relaxed structure and ground state", "method": {"name": "optB86b-vdW", "program": "VASP 6.6.1", "in_general": "The crystal is relaxed with density functional theory in VASP, a plane-wave PAW code, using optB86b-vdW, a nonlocal van der Waals functional, with spin. DFT starts from a learned potential's guess (PET-MAD or PET-OMat) where that lies near the starting structure, and from the starting structure too where the guess goes far. A few collinear magnetic orders are tried wherever a moment survives, and the relaxation keeps the starting symmetry unless such an order lowers it. All this is at 0 K, for perfectly ordered crystals, without zero-point energy, spin–orbit coupling or a Hubbard U. VASP gives the energies, forces and stresses, and our own optimiser moves the atoms and the cell, with the stress corrected for the finite cutoff.", "caveats": ["Spin–orbit coupling, which is left out, splits the 5f bands of uranium, and DFT can miss strong correlation in them, so the real states at the Fermi level may be quite different."]}, "notes": ["Uranium has no stable isotope, so this crystal is radioactive."], "values": {"volume_Å3_per_atom": 19.02, "density_g_per_cm3": 16.2, "formation_energy_eV_per_atom": -0.241, "band_gap_eV": 0.0, "magnetic_order": "none"}, "structure": {"cell": {"a": 5.978, "c": 8.517}, "sites": [["U", "4b", 0, 0.5, 0.25], ["U", "8h", 0.2229, 0.7229, 0], ["Si", "4a", 0, 0, 0.25]], "relaxed_in": "optB86b-vdW", "starting_structure": "a measured one from the Crystallography Open Database", "before_relaxation": {"space_group": "I4/mcm", "cell": {"a": 6.033, "c": 8.69}, "sites": [["U", "4b", 0, 0.5, 0.25], ["U", "8h", 0.226, 0.726, 0], ["Si", "4a", 0, 0, 0.25]]}}, "measured": ["Measured at an unlisted temperature: a = 6.033 Å and c = 8.690 Å (Kimmel and Nadiv, Acta Crystallographica B 31, 1351, 1975; COD 2106537). The relaxed volume is 3.8% smaller. In the measured cell, the relaxed fractional coordinates put every atom within 0.03 Å of its measured place."], "notes_on_the_results": {"notes": ["Relaxed U₃Si: space group I4/mcm, 8 atoms in the primitive cell, 19.02 Å³ per atom, 16.20 g/cm³", "Neighbours: U1 has 8 U (4 at 2.84 and 4 at 3.17 Å) and 4 Si at 2.99 Å [cuboctahedron]. U2 has 8 U (2 at 2.84, 4 at 3.01 and 2 at 3.17 Å) and 4 Si at 3.01 Å [cuboctahedron]. Si has 12 U (4 at 2.99 and 8 at 3.01 Å) [cuboctahedron].", "Formation energy: −0.241 eV per atom, from α-U (space group Cmcm) and Si (space group Fd-3m).", "Magnetism: no moments. No lower state came from starting with parallel spins.", "Band gap (optB86b-vdW): none, so it is a metal. The density of states at the Fermi level, averaged over about 0.1 eV, is 2.12 per eV per atom. Spin–orbit coupling, which is left out, splits the 5f bands of uranium, and DFT can miss strong correlation in them, so the real states at the Fermi level may be quite different."]}, "run_times": {"this_calculation": ["VASP, optB86b-vdW single point, 4 runs (8 atoms): from 47 s (3×3×3 k-mesh, spin-polarised, light settings) to 2.4 min (200 k-points, spin-polarised, light settings) on 16 vCPUs, summing to 5.8 min.", "The learned potential PET-OMat, finite-difference Hessian to precondition DFT's relaxation (8 atoms): 11 s on 4 vCPUs (AMD EPYC).", "VASP, optB86b-vdW relaxation (8 atoms, 5×5×5 k-mesh, 4 steps): 2.9 min on 16 vCPUs (Intel Xeon).", "VASP, optB86b-vdW single point with band energies (8 atoms, 7×7×7 k-mesh, bands at 94 k-points): 3.1 min on 16 vCPUs (AMD EPYC).", "Together these used 3.2 vCPU-hours."]}}